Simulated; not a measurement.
{"material": "amorphous Si₄₆B₃₃H₂₁ at 2.183 g/cm³", "nominal_atomic_percent": {"B": 33.0, "H": 21.0, "Si": 46.0}, "how_its_cells_were_made": "Learned potentials (NEPs) cooled 6 melts of about 117 atoms (starting temperature 2200 to 2500 K) at 4.7 to 5.4 K/ps, at the stated density. Of several coolings of each, the amorphous one of lowest energy was annealed by the learned potential PET-MAD. The amorphous ones were 6 from NEP89. VASP, in r²SCAN+rVV10 without spin, then relaxed each glass's atoms at 0 K. Springs hindered gas molecules from forming while it was hot. The density is an input. So fast a quench leaves far more dangling bonds than a real film has, and the composition may really crystallise or unmix.", "cell": "Number 1 of 6. One cell's values scatter about the glass's.", "atoms_in_the_cell": {"B": 38, "H": 24, "Si": 53}, "structure": {"method": "A learned potential's quench, last relaxed in r²SCAN+rVV10 by our DFT code.", "cubic_cell_side_angstrom": 11.353, "positions_angstrom": {"B": [[6.46, 3.61, 11.15], [2.94, 2.45, 10.86], [11.12, 9.5, 3.71], [3.15, 11.0, 3.64], [7.71, 4.23, 10.06], [11.35, 8.53, 2.19], [0.9, 4.16, 9.88], [0.74, 3.15, 8.43], [8.29, 11.17, 9.83], [1.47, 1.51, 10.61], [5.76, 4.99, 0.67], [6.98, 3.98, 1.45], [1.05, 1.48, 8.86], [7.44, 1.06, 3.45], [7.76, 5.96, 10.34], [7.06, 5.73, 1.6], [3.45, 3.01, 9.28], [10.58, 10.7, 7.06], [0.21, 0.06, 8.36], [2.3, 2.45, 8.09], [2.6, 4.09, 10.37], [8.31, 6.41, 0.6], [9.0, 4.97, 11.05], [9.43, 9.79, 4.1], [2.19, 4.11, 8.68], [0.21, 2.55, 10.0], [2.76, 1.39, 9.42], [6.21, 5.15, 10.32], [4.67, 10.47, 4.37], [5.99, 9.76, 1.62], [1.37, 3.15, 11.23], [8.16, 3.53, 0.25], [6.57, 6.46, 0.11], [3.41, 7.64, 2.7], [9.98, 9.68, 2.4], [5.82, 9.74, 3.37], [4.66, 10.85, 6.13], [8.56, 4.81, 1.4]], "H": [[6.91, 9.22, 3.75], [3.73, 2.24, 0.37], [2.64, 5.9, 0.55], [4.6, 3.19, 9.0], [6.84, 6.47, 2.57], [5.86, 2.62, 10.9], [4.02, 6.57, 10.51], [6.72, 3.25, 2.34], [5.43, 5.32, 9.44], [7.8, 6.65, 9.33], [3.38, 0.38, 9.27], [10.41, 2.37, 10.24], [1.0, 8.87, 1.64], [6.81, 9.05, 1.1], [0.99, 3.37, 1.0], [8.77, 2.42, 0.31], [2.48, 5.05, 7.99], [4.64, 5.0, 1.05], [8.46, 1.68, 3.27], [2.55, 8.25, 3.31], [6.05, 7.52, 0.02], [7.98, 3.74, 9.01], [11.34, 3.4, 7.54], [3.24, 4.98, 10.77]], "Si": [[10.2, 5.92, 8.02], [5.07, 4.11, 6.56], [9.85, 4.97, 2.91], [6.11, 2.05, 4.46], [10.59, 8.72, 7.02], [1.25, 10.49, 6.82], [2.37, 1.54, 3.05], [9.4, 8.24, 0.86], [6.63, 2.41, 6.7], [0.29, 6.28, 2.19], [11.01, 3.6, 4.44], [6.67, 8.17, 7.57], [5.01, 9.09, 8.96], [6.8, 0.33, 1.74], [3.03, 2.8, 6.31], [10.73, 5.34, 10.21], [8.77, 7.78, 8.54], [0.98, 11.31, 0.35], [8.63, 5.88, 4.75], [1.52, 8.1, 9.84], [9.5, 0.56, 8.37], [6.36, 6.09, 4.19], [5.01, 0.0, 0.41], [0.02, 7.21, 0.05], [9.33, 9.45, 10.19], [11.3, 1.34, 3.67], [5.2, 4.14, 4.11], [3.72, 7.67, 5.97], [6.19, 11.02, 9.68], [8.6, 0.61, 0.29], [1.78, 6.53, 5.7], [1.82, 4.28, 4.98], [9.86, 0.23, 5.4], [1.28, 10.73, 4.43], [10.47, 0.18, 1.69], [2.96, 11.02, 1.54], [8.9, 2.13, 6.73], [3.48, 9.64, 7.19], [3.73, 8.01, 10.51], [9.59, 8.0, 5.08], [4.15, 8.91, 1.3], [0.28, 10.05, 9.87], [5.69, 0.54, 7.6], [9.65, 4.34, 6.29], [4.89, 7.94, 3.97], [4.06, 1.1, 5.0], [2.59, 5.97, 2.01], [0.35, 7.59, 4.16], [7.64, 10.65, 4.34], [3.11, 3.96, 3.1], [5.39, 6.36, 6.8], [0.79, 7.16, 7.73], [6.67, 10.21, 6.4]]}}, "density": {"method": "It's an input.", "g_per_cm3": 2.18}, "pressure": {"method": "The static pressure at that density, in r²SCAN+rVV10 by our DFT code.", "known_error": "It was within 1.5 GPa of VASP's in 19 films. It depends on the quench, and isn't a prediction of a deposited film's stress.", "gpa": 1.8}, "thermal_conductivity": {"method": "Calculated by the harmonic theory of Allen and Feldman, in r²SCAN+rVV10 without spin, by our plane-wave PAW DFT code. That relaxed the cell's atoms again at its volume, to 0.003 eV/Å, and found its force constants by perturbation theory, at 500 eV and the k-point (¼, ¼, ¼). They were interpolated to 4×4×4 wavevectors. The long-ranged forces of the Born charges are left out in this cell, where the filled and empty levels at that k-point, which may be a defect's, lie within 0.5 eV, and the levels there are smeared by 0.05 eV. A mode's diffusivity sums its couplings to the others by the heat flux, and we gave that sum's delta function a Gaussian's standard deviation of 1.5 meV, which is four spacings of the lower half of the modes. The modes have Bose–Einstein statistics, and the structure is frozen at every temperature. Anharmonicity, the long free paths of sound waves, any electrons' heat and a film's interfaces are left out.", "known_error": "It failed its check, and can read far too low. For 17 films of silicon nitride, silicon and carbon at room temperature, it gave a median 0.7 of the measured value, and 0.4 to 1.0 for eight in ten. It told them apart no better than one constant does. Hydrogenated silicon came out at a third of the measured value, and a bulk diamond-like carbon at under a tenth. Three carbon films read 0.8 to 1.5 at room temperature, and 0.4 to 0.9 at 100 K.", "cautions": ["Some of these results are doubtful; see the notes after them."], "at_300_k_w_per_m_k": 0.608, "along_x_y_and_z_at_300_k_w_per_m_k": [0.614, 0.617, 0.592], "by_temperature_w_per_m_k": {"100 K": 0.363, "150 K": 0.475, "200 K": 0.54, "250 K": 0.581, "300 K": 0.608, "400 K": 0.639, "500 K": 0.655, "600 K": 0.665}, "notes_on_the_results": {"cautions": ["In this cell, halving or doubling the Gaussian changes the value at 100 K by 17%."]}}, "run_times": ["r²SCAN+rVV10 relaxation, perturbation theory and Allen–Feldman sums in our DFT code (115 atoms): 627 s on 16 vCPUs (AMD EPYC)."]}